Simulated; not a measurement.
{"formula": "YbH2", "space_group": "Pnma", "property": "relaxed structure and formation energy", "method": {"name": "r²SCAN", "program": "our DFT code", "known_error": "On compounds other than oxides and halides in our tests, it missed measured formation enthalpies by 0.06 eV per atom and volumes by 1.6% on average. Its competing phases and elements may have used any of our builds. Put on one zero, their energies agreed within 0.13 meV per atom in nine of ten, but about one magnetic run in fifty ended in another state."}, "notes": ["A learned potential took the relaxation's first steps, and DFT finished it. No distortion of lower symmetry was looked for, except any that an order of spins or orbitals brings, so the crystal may be unstable against one.", "The values with spin–orbit coupling rest on a further run, with no atom moved. All the others leave it out. In our tests on six compounds, our DFT code and VASP differed by 0.01 eV per atom on average in the coupling's effect on the formation energy.", "The hull is built from a list of measured and predicted phases of these elements, in the same method. Most of those were relaxed by a learned potential and then loosely by DFT, which in a few left the potential's cell as it was.", "The formation energy leaves out zero-point energy, which matters with so much hydrogen.", "A label such as H1 counts that element's sites, in the structure's order.", "The formation energy is relative to fcc Yb and H₂ molecules.", "r²SCAN binds trivalent Yb too weakly, by about 0.6 eV for each Yb atom beyond its usual error, and divalent YbCl₂ by 0.4, in our tests against measurement.", "Its two gaps alone don't show whether spin–orbit coupling has inverted the bands.", "With spin–orbit coupling a gap in r²SCAN is usually too narrow, unless the bands are inverted, so it needn't be nearer the real one than the gap without."], "caution": "Some of these results are doubtful; see the notes after them.", "structure": {"cell": {"a": 5.734, "b": 3.471, "c": 6.61}, "sites": [["Yb", "4c", 0.2421, 0.25, 0.1133], ["H", "4c", 0.3574, 0.25, 0.43], ["H", "4c", 0.4695, 0.25, 0.8214]], "relaxed_in": "r²SCAN", "before_relaxation": {"source": "a calculated one from the Materials Project", "space_group": "Pnma", "cell": {"a": 5.777, "b": 3.542, "c": 6.707}, "sites": [["Yb", "4c", 0.2394, 0.25, 0.1116], ["H", "4c", 0.3524, 0.25, 0.4284], ["H", "4c", 0.473, 0.25, 0.8173]]}}, "values": {"formation_energy_eV_per_atom": -0.709, "energy_above_hull_meV_per_atom": 0, "cohesive_energy_eV_per_atom": 2.94, "band_gap_eV": 0.38, "gap_is_direct": false, "least_direct_gap_eV": 0.42, "density_g_per_cm3": 8.84, "volume_Å3_per_atom": 10.96, "magnetic_order": "none", "formation_energy_with_spin_orbit_eV_per_atom": -0.699, "band_gap_with_spin_orbit_eV": 0.15, "least_direct_gap_with_spin_orbit_eV": 0.18, "dimensions_of_bonding": 3, "is_polar": false, "nearest_neighbours_Å": {"Yb–H": 2.19}, "neighbours": {"Yb": "9 H at 2.19 to 2.53 Å and 6 Yb (2 at 3.39, 2 at 3.47 and 2 at 3.60 Å)", "H1": "4 Yb (2 at 2.19, 1 at 2.20 and 1 at 2.22 Å)", "H2": "5 Yb (1 at 2.33, 2 at 2.44 and 2 at 2.53 Å)"}, "lowest_mixture_of_other_formulas": [{"formula": "Yb10H21", "space_group": "P-1", "share_of_atoms": 0.984, "formation_energy_eV_per_atom": -0.712, "structure_is_by_analogy": true}, {"formula": "Yb", "space_group": "Im-3m", "share_of_atoms": 0.016, "formation_energy_eV_per_atom": -0.024, "lies_below_the_elements_reference": true, "structure_is_from": "the Materials Project"}], "energy_above_that_mixture_meV_per_atom": -8}, "measured": ["The measured bulk modulus is 40.2 ± 2.2 GPa, by compression (quoted by Jaroń et al., arXiv:2202.01640, 2022).", "Measured: density 8.09 g/cm³ (orthorhombic).", "Measured: formation enthalpy -43.3 kcal/mol (from dissociation pressures).", "Measured: formation enthalpy -43.3 kcal/mol, or -0.626 eV/atom (from dissociation pressures).", "Measured: volume 11.78 Å³/atom (diffraction)."], "notes_on_the_results": {"notes": ["With a gap as narrow as this crystal's, r²SCAN can put the wrong valley lowest, as it does in Ge.", "Through its 9 H, Yb shares faces with 4 Yb, edges with 8 Yb, and corners with 4 Yb.", "Another structure of this formula, one from the Materials Project in space group Fm-3m, lies 3 meV per atom below the crystal, which counts as a tie, and its volume is about 8% larger.", "The relaxed crystal is itself among the listed phases, one from the Materials Project, and the Materials Project or the COD lists a sample in its space group.", "No moments survive from a start with parallel spins.", "The band gap is indirect, from a point near k = (0.45, 0.02, 0.31) to a point near k = (0.43, 0.37, 0). The least direct gap lies at a point near k = (0.43, 0.37, 0). r²SCAN puts ytterbium's filled 4f states too high, so the real gap may be much wider than r²SCAN's. Here k is in the reciprocal axes of the conventional cell."]}, "run_times": {"relaxation_and_ground_state": ["Our DFT code, r²SCAN single point, 4 runs (12 atoms): from 9 s (90 k-points) to 17 s (384 k-points) on 4 vCPUs (AMD EPYC), summing to 57 s.", "Our DFT code, r²SCAN relaxation (12 atoms, 128 k-points, 6 steps): 24 s on 4 vCPUs (AMD EPYC).", "Our DFT code, r²SCAN single point with band energies (12 atoms, 168 k-points, bands at 178 k-points): 9 s on 16 vCPUs (AMD EPYC).", "Our DFT code, r²SCAN single point with band energies (12 atoms, 168 k-points, bands at 45 k-points): 16 s on 4 vCPUs (AMD EPYC).", "Our DFT code, r²SCAN+SOC single point with band energies, 2 runs (12 atoms, 90 k-points): 8 s (with a search for the band edges over many further k-points) and 9 s (bands at 16 k-points) on 16 vCPUs (AMD EPYC).", "Together these used 13 vCPU-minutes."]}}